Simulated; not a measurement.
{"formula": "BaPbPdF6", "space_group": "Aea2", "property": "relaxed structure and formation energy", "method": {"name": "r²SCAN", "program": "dft", "known_error": "On oxides and halides in our tests, it missed measured formation enthalpies by 0.07 eV per atom and volumes by 1% on average. Its competing phases and elements may have used any of our builds. Put on one zero, their energies agreed within 0.13 meV per atom in nine of ten, but about one magnetic run in fifty ended in another state."}, "notes": ["A learned potential took the relaxation's first steps, and DFT finished it. No distortion of lower symmetry was looked for, except any that an order of spins or orbitals brings, so the crystal may be unstable against one.", "The values with spin–orbit coupling rest on a further run, with no atom moved. All the others leave it out. In our tests on four compounds of Pb, formation energies lay 0.12 eV per atom below measured enthalpies on average without the coupling, and 0.03 below with it.", "The hull is built from a list of measured and predicted phases of these elements, in the same method. Most of those were relaxed by a learned potential and then loosely by DFT, which in a few left the potential's cell as it was.", "In our tests the cohesive energies of 22 transition metals missed by 0.4 eV per atom on average, and a compound carries its elements' errors in proportion.", "Without spin–orbit coupling, which lowers free atoms of Tl, Pb, Bi and Po, the cohesive energy is too high.", "A label such as F1 counts that element's sites, in the structure's order.", "The formation energy is relative to bcc Ba, fcc Pb, fcc Pd (ferromagnetic in r²SCAN, unlike the real metal; the moments lower that metal by about 10 meV per Pd atom) and F₂ molecules.", "Our list of phases has no other structure of this formula, so none was compared.", "In our tests on compounds of Rh, Ir, Pd, Pt or Au with oxygen or a halogen, the gap in r²SCAN was typically 30 to 50% narrower than HSE06's, which may itself be too wide.", "With spin–orbit coupling a gap in r²SCAN is usually too narrow, so it needn't be nearer the real one than the gap without."], "values": {"formation_energy_eV_per_atom": -2.725, "energy_above_hull_meV_per_atom": 7, "cohesive_energy_eV_per_atom": 4.31, "band_gap_eV": 2.11, "gap_is_direct": true, "least_direct_gap_eV": 2.11, "density_g_per_cm3": 6.05, "volume_Å3_per_atom": 17.22, "magnetic_order": "none", "formation_energy_with_spin_orbit_eV_per_atom": -2.683, "band_gap_with_spin_orbit_eV": 2.0, "least_direct_gap_with_spin_orbit_eV": 2.0, "dimensions_of_bonding": 3, "is_polar": true, "nearest_neighbours_Å": {"Pd–F": 1.98, "Pb–F": 2.53, "Ba–F": 2.63}, "neighbours": {"Ba": "8 F (2 at 2.63, 4 at 2.65 and 2 at 2.69 Å)", "Pb": "8 F at 2.53 to 2.61 Å", "Pd": "4 F at 1.98 Å [PdF₄ square]", "F1": "1 Pd at 1.98 Å and 2 Ba at 2.65 Å", "F2": "1 Pd at 1.98 Å and 2 Pb at 2.59 and 2.60 Å", "F3": "2 Pb at 2.53 and 2.61 Å and 2 Ba at 2.63 and 2.69 Å"}, "lowest_mixture_of_other_formulas": [{"formula": "BaPdF4", "space_group": "I4/mcm", "share_of_atoms": 0.667, "formation_energy_eV_per_atom": -2.82, "structure_is_from": "the Materials Project"}, {"formula": "PbF2", "space_group": "Fm-3m", "share_of_atoms": 0.333, "formation_energy_eV_per_atom": -2.557, "structure_is_from": "the Materials Project"}], "energy_above_that_mixture_meV_per_atom": 7}, "structure": {"cell": {"a": 6.046, "b": 6.058, "c": 16.924}, "sites": [["Ba", "4a", 0, 0, 0], ["Pb", "4a", 0, 0, 0.3227], ["Pd", "4a", 0, 0, 0.665], ["F", "8b", 0.1608, 0.1604, 0.5807], ["F", "8b", 0.1631, 0.1622, 0.748], ["F", "8b", 0.2517, 0.2592, 0.4067]], "relaxed_in": "r²SCAN", "before_relaxation": {"source": "a guess, made by putting other elements into another crystal's structure, and relaxing or resizing it with learned potentials", "space_group": "Aea2", "cell": {"a": 6.034, "b": 6.051, "c": 17.009}, "sites": [["Ba", "4a", 0, 0, 0], ["Pb", "4a", 0, 0, 0.322], ["Pd", "4a", 0, 0, 0.6641], ["F", "8b", 0.1623, 0.1615, 0.5808], ["F", "8b", 0.1642, 0.1627, 0.7466], ["F", "8b", 0.2495, 0.2574, 0.4056]]}}, "notes_on_the_results": {"notes": ["Through its 8 F, Ba shares edges with 4 Ba and 4 Pb, and corners with 4 Pd. Through its 8 F, Pb shares edges with 4 Ba and 4 Pb, and corners with 4 Pd. Through its 4 F, Pd shares corners with 4 Ba and 4 Pb.", "The relaxed crystal is itself among the listed phases, one built by analogy with a form of BaSrPdF₆.", "No moments survive from a start with parallel spins.", "The band gap is direct, at Γ. The conduction bands are as low at the zone-boundary point k = (0, 0, 1), to within 0.01 eV. Here k is in the reciprocal axes of the conventional cell."]}, "run_times": {"relaxation_and_ground_state": ["The learned potential PET-MAD, first guess at the structure, which DFT may not use (18 atoms): 10 s on 4 vCPUs (AMD EPYC).", "r²SCAN single point, 2 runs (18 atoms): 19 s (36 k-points, spin-polarised) and 29 s (24 k-points) on 4 vCPUs.", "r²SCAN relaxation (18 atoms, 36 k-points, 6 steps): 44 s on 4 vCPUs (Intel Xeon).", "r²SCAN relaxation (18 atoms, 144 k-points, 2 steps): 15 s on 16 vCPUs (Intel Xeon).", "r²SCAN single point with band energies (18 atoms, 36 k-points, bands at 63 k-points): 19 s on 16 vCPUs (Intel Xeon).", "r²SCAN single point with band energies (18 atoms, 36 k-points, bands at 25 k-points): 61 s on 4 vCPUs (Intel Xeon).", "r²SCAN+SOC single point with band energies, 2 runs (18 atoms, 24 k-points): 28 s (bands at 11 k-points) and 44 s (with a search for the band edges over many further k-points) on 16 vCPUs (Intel Xeon).", "Together these used 39 vCPU-minutes."]}}